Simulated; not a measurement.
{"formula": "Y6ScAl2", "space_group": "C2/m", "property": "a calculation that gave no result", "of": {"calculation": "a calculation of field gradients", "settings": {"element": "Al", "spin_orbit": false}}, "method": {"name": "a calculation of field gradients, for the crystal as relaxed in r²SCAN", "program": "dft"}, "caution": "The crystal's structure or ground state is in some doubt; see the notes after the results.", "structure": {"cell": {"a": 12.497, "b": 3.626, "c": 11.691, "beta": 107.87}, "sites": [["Y", "4i", 0.0296, 0, 0.3293], ["Y", "4i", 0.3103, 0, 0.4021], ["Y", "4i", 0.3224, 0, 0.119], ["Sc", "2a", 0, 0, 0], ["Al", "4i", 0.3549, 0, 0.8165]], "relaxed_in": "r²SCAN", "starting_structure": "a calculated one from the Alexandria database"}, "ground_state": {"method": "r²SCAN", "program": "dft", "energy_above_hull_meV_per_atom": 58, "magnetic_order": "antiferromagnetic", "kind_of_order_is_decided_in_this_method": false}, "notes_on_the_results": {"notes": ["The electrons settled in another state when they were calculated again.", "The remaining notes are on the crystal's structure and ground state.", "The magnetic order is undecided, since the lowest states are too close to rank with confidence. DFT often gives a metal weak moments that the real one lacks, so this one's may not be real."]}, "run_times": {"this_calculation": ["r²SCAN single point with electric field gradients (18 atoms, 441 k-points, spin-polarised): 19 min on 32 vCPUs (AMD EPYC).", "r²SCAN single point with electric field gradients, 2 runs (18 atoms, 216 k-points, spin-polarised): 19 to 25 min each on 16 vCPUs (AMD EPYC).", "Together these used 22 vCPU-hours."]}}